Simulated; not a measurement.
{"formula": "La3Si2", "space_group": "P4/mbm", "property": "relaxed structure and ground state", "method": {"name": "rVV10", "program": "VASP 6.6.1", "in_general": "The crystal is relaxed with density functional theory in VASP, a plane-wave PAW code, using rVV10, a nonlocal van der Waals functional, with spin. DFT starts from a learned potential's guess (PET-MAD or PET-OMat) where that lies near the starting structure, and from the starting structure too where the guess goes far. A few collinear magnetic orders are tried wherever a moment survives, and the relaxation keeps the starting symmetry unless such an order lowers it. All this is at 0 K, for perfectly ordered crystals, without zero-point energy, spin–orbit coupling or a Hubbard U. VASP gives the energies, forces and stresses, and our own optimiser moves the atoms and the cell, with the stress corrected for the finite cutoff."}, "notes": ["This is the lowest state found from eight collinear starts."], "values": {"volume_Å3_per_atom": 28.47, "density_g_per_cm3": 5.52, "formation_energy_eV_per_atom": -0.576, "band_gap_eV": 0.0, "magnetic_order": "ferromagnetic", "net_spin_moment_μB_per_formula_unit": 0.28, "largest_atomic_spin_moment_μB": 0.05}, "structure": {"cell": {"a": 7.977, "c": 4.474}, "sites": [["La", "2a", 0, 0, 0], ["La", "4h", 0.177, 0.677, 0.5], ["Si", "4g", 0.3911, 0.8911, 0]], "relaxed_in": "rVV10", "starting_structure": "a calculated one from the Materials Project", "before_relaxation": {"space_group": "P4/mbm", "cell": {"a": 7.956, "c": 4.459}, "sites": [["La", "2a", 0, 0, 0], ["La", "4h", 0.1759, 0.6759, 0.5], ["Si", "4g", 0.391, 0.891, 0]]}}, "notes_on_the_results": {"notes": ["Relaxed La₃Si₂: space group P4/mbm, 10 atoms in the primitive cell, 28.47 Å³ per atom, 5.52 g/cm³", "Neighbours: La1 has 4 Si at 3.24 Å and 8 La at 3.69 Å. La2 has 6 Si (4 at 3.24 and 2 at 3.29 Å) and 5 La (4 at 3.69 and 1 at 3.99 Å). Si has 1 Si at 2.46 Å and 8 La (6 at 3.24 and 2 at 3.29 Å).", "Formation energy: −0.576 eV per atom, from double hcp La (space group P6_3/mmc) and Si (space group Fd-3m).", "Magnetism: ferromagnetic, with a net moment of 0.28 μB per formula unit (μ₀M = 0.023 T). The moments within atomic spheres, whose radii are about 0.4 of each atom's shortest bond and so grow with it, are La1 0.05, La2 0.03 μB. DFT often gives a metal weak moments that the real one lacks, so these may not be real.", "Band gap (rVV10): none, so it is a metal. The density of states at the Fermi level, averaged over about 0.1 eV, is 1.22 per eV per atom. Its spin polarisation is 8%, in favour of the majority spin."]}, "run_times": {"this_calculation": ["VASP, rVV10 single point, 9 runs (10 atoms): from 81 s (80 k-points, light settings) to 3.2 min (80 k-points, spin-polarised, light settings) on 16 vCPUs, summing to 18 min.", "VASP, rVV10 single point, 3 runs (20 atoms, 54 k-points, spin-polarised, light settings): 3.0 to 3.8 min each on 32 vCPUs, summing to 10 min.", "The learned potential PET-OMat, finite-difference Hessian to precondition DFT's relaxation (10 atoms): 9 s on 4 vCPUs (AMD EPYC).", "VASP, rVV10 relaxation (10 atoms, 72 k-points, spin-polarised, 4 steps): 6.1 min on 16 vCPUs (AMD EPYC).", "VASP, rVV10 single point with band energies (10 atoms, 160 k-points, bands at 54 k-points, spin-polarised): 6.3 min on 16 vCPUs (Intel Xeon).", "Together these used 13 vCPU-hours."]}}